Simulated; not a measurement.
{"formula": "Y3TiPd12", "space_group": "P4/mmm", "property": "electric field gradients and quadrupole couplings", "method": {"name": "r²SCAN", "program": "our DFT code", "known_error": "In our tests on 74 crystals, 83 quadrupole couplings of various elements lay typically 10% from the measured ones, and within 25% four times in five, though small ones can be far off."}, "notes": ["The gradients are for atoms at rest. Vzz is the tensor's principal value of largest size. A coupling is the size of eQVzz/h, for the isotope's tabulated quadrupole moment Q (Stone, IAEA, INDC(NDS)-0833, 2021). A site's number counts its element's sites in the structure's order."], "caution": "Some of these results are doubtful; see the notes after them.", "structure": {"cell": {"a": 4.044, "c": 16.191}, "sites": [["Y", "1a", 0, 0, 0], ["Y", "2g", 0, 0, 0.2556], ["Ti", "1b", 0, 0, 0.5], ["Pd", "1c", 0.5, 0.5, 0], ["Pd", "1d", 0.5, 0.5, 0.5], ["Pd", "2h", 0.5, 0.5, 0.2577], ["Pd", "4i", 0, 0.5, 0.1286], ["Pd", "4i", 0, 0.5, 0.3872]], "relaxed_in": "r²SCAN", "starting_structure": "a calculated one from the Alexandria database"}, "values": {"sites": {"Y1": {"Vzz_1e21_V_per_m2": 0.0}, "Y2": {"Vzz_1e21_V_per_m2": 0.38, "asymmetry": 0.0}, "Ti": {"Vzz_1e21_V_per_m2": -0.64, "asymmetry": 0.0, "Vzz_axis": "along c", "isotope": "49Ti", "quadrupole_coupling_size_MHz": 3.85, "highest_NQR_line_MHz": 0.824}, "Pd1": {"Vzz_1e21_V_per_m2": -11.5, "asymmetry": 0.0, "isotope": "105Pd", "quadrupole_coupling_size_MHz": 184, "highest_NQR_line_MHz": 55.1}, "Pd2": {"Vzz_1e21_V_per_m2": -7.37, "asymmetry": 0.0, "isotope": "105Pd", "quadrupole_coupling_size_MHz": 118, "highest_NQR_line_MHz": 35.3}, "Pd3": {"Vzz_1e21_V_per_m2": -10.8, "asymmetry": 0.0, "isotope": "105Pd", "quadrupole_coupling_size_MHz": 172, "highest_NQR_line_MHz": 51.6}, "Pd4": {"Vzz_1e21_V_per_m2": -10.3, "asymmetry": 0.11, "isotope": "105Pd", "quadrupole_coupling_size_MHz": 165, "highest_NQR_line_MHz": 49.2}, "Pd5": {"Vzz_1e21_V_per_m2": -9.45, "asymmetry": 0.25, "isotope": "105Pd", "quadrupole_coupling_size_MHz": 151, "highest_NQR_line_MHz": 44.7}}}, "ground_state": {"method": "r²SCAN", "program": "our DFT code", "energy_above_hull_meV_per_atom": 3, "magnetic_order": "none"}, "notes_on_the_results": {"notes": ["At Y1, Vzz is under 0.005 in size, and is counted as zero.", "The gradient at Pd1, Pd2, Pd3, Pd4 and Pd5 is what is left of large parts that cancel. In our repeats of gradients over 0.3 × 10²¹ V/m² that passed our other checks, our DFT code's and VASP's sizes differed by over a quarter at 3 of 36 sites of Pd and 12 of 55 of Pt.", "At Y2, Pd1, Pd2, Pd3, Pd4 and Pd5, a coarser mesh of k-points may change the gradient by up to a quarter, or by 0.04 × 10²¹ V/m² where it is small."]}, "run_times": {"this_property": ["Our DFT code, r²SCAN single point with electric field gradients (16 atoms, 726 k-points): 14 s on 16 vCPUs (AMD EPYC).", "Our DFT code, r²SCAN single point with electric field gradients (16 atoms, 324 k-points): 34 s on 4 vCPUs (AMD EPYC).", "Together these used 6.0 vCPU-minutes."]}}